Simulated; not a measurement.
{"formula": "Cs4AgAuP2", "space_group": "C2/m", "property": "electric field gradients and quadrupole couplings", "method": {"name": "r²SCAN+rVV10", "program": "dft", "known_error": "These runs use's own PAW data, which differ from the ground state's."}, "notes": ["The gradients are for atoms at rest. Vzz is the tensor's principal value of largest size. A coupling is the size of eQVzz/h, for the isotope's tabulated quadrupole moment Q (Stone, IAEA, INDC(NDS)-0833, 2021).", "Spin–orbit coupling is left out, which can move the gradients at and beside Au. In our tests it moved some heavy elements' by next to nothing, and Bi's in Bi₂Se₃ by over half."], "caution": "The crystal's structure or ground state is in some doubt; see the notes after the results.", "structure": {"cell": {"a": 7.816, "b": 10.862, "c": 6.333, "beta": 90.23}, "sites": [["Cs", "8j", 0.146, 0.3287, 0.7488], ["Ag", "2a", 0, 0, 0], ["Au", "2c", 0, 0, 0.5], ["P", "4i", 0.2346, 0, 0.747]], "relaxed_in": "r²SCAN+rVV10", "starting_structure": "a calculated one from the Open Quantum Materials Database"}, "values": {"sites": {"Cs": {"Vzz_1e21_V_per_m2": -7.6, "asymmetry": 0.27, "isotope": "133Cs", "quadrupole_coupling_size_MHz": 0.63, "highest_NQR_line_MHz": 0.134}, "Ag": {"Vzz_1e21_V_per_m2": -23.7, "asymmetry": 0.04}, "Au": {"Vzz_1e21_V_per_m2": -59.6, "asymmetry": 0.0, "Vzz_axis": "towards a neighbouring P", "isotope": "197Au", "quadrupole_coupling_size_MHz": 789, "highest_NQR_line_MHz": 394}, "P": {"Vzz_1e21_V_per_m2": -3.45, "asymmetry": 0.35}}}, "ground_state": {"method": "r²SCAN+rVV10", "program": "dft", "energy_above_hull_meV_per_atom": 0, "magnetic_order": "none"}, "notes_on_the_results": {"notes": ["By Löwdin's projections in the DFT code, Au's d orbitals hold 9.63 electrons, and dxy + dx²−y² − (dxz + dyz)/2 − dz² is +0.18, with z along the axis of Vzz. These counts move charge from anions to cations, so they compare only between sites with like neighbours, and to about 0.03 electron. A positive imbalance makes Vzz more positive, but uneven p orbitals, which aren't counted, often outweigh it.", "The gradient at Au is less sure than the known error says. Those of linear gold(I) were 11 to 38% too small, and those of square-planar gold(III) up to 1.9 mm/s off, most of all where the measured one is near zero.", "The remaining notes are on the crystal's structure and ground state.", "At its size, the gap in r²SCAN+rVV10 is typically 20 to 40% too narrow, by our tests, and can be under half the real one."]}, "run_times": {"this_property": ["r²SCAN+rVV10 single point with electric field gradients (8 atoms, 144 k-points): 36 s on 4 vCPUs (Intel Xeon).", "r²SCAN+rVV10 single point (8 atoms, 144 k-points): 44 s on 4 vCPUs (Intel Xeon).", "Together these used 5.3 vCPU-minutes."]}}